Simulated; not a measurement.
{"formula": "Ba3MnThS6", "space_group": "R-3c", "property": "band gap", "method": {"name": "HSE06, without phonons or spin–orbit coupling, but for the values that name the coupling", "program": "dft", "known_error": "In our tests on eight chalcogenides of divalent manganese, HSE06 missed the measured gap by 0.3 eV on average, and was about 1 eV too narrow in the one oxide."}, "notes": ["Whether the gap is direct is judged in the zone of the magnetic cell, which is twice as large as the crystal's primitive cell and folds its bands.", "Excitations within a partly filled d shell can absorb light far below this gap.", "That is with the moments along c, and is only an estimate, since a magnet's band edges may be other states in the two methods.", "The remaining notes are on the crystal's structure and ground state.", "r²SCAN+rVV10 can choose the wrong magnetic order, or give one to a crystal that really has none."], "caution": "The crystal's structure or ground state is in some doubt; see the notes after the results.", "values": {"band_gap_eV": 2.75, "gap_type": "direct", "least_direct_gap_eV": 2.75, "band_gap_with_spin_orbit_eV": 2.74}, "structure": {"cell": {"a": 12.086, "c": 13.842}, "sites": [["Ba", "18e", 0.3796, 0, 0.25], ["Mn", "6b", 0, 0, 0], ["Th", "6a", 0, 0, 0.25], ["S", "36f", 0.0258, 0.1826, 0.3847]], "relaxed_in": "r²SCAN+rVV10", "starting_structure": "a guess, made by putting other elements into another crystal's structure, and relaxing or resizing it with learned potentials"}, "ground_state": {"method": "r²SCAN+rVV10", "program": "dft", "energy_above_hull_meV_per_atom": 1, "band_gap_eV": 1.8, "band_gap_with_spin_orbit_eV": 1.79, "magnetic_order": "antiferromagnetic"}, "notes_on_the_results": {"notes": ["The gap with spin–orbit coupling is HSE06's, less the 0.01 eV that the coupling takes from the gap in r²SCAN+rVV10 on this structure.", "The remaining notes are on the crystal's structure and ground state.", "In rougher runs, whose k-points may differ, another magnetic order lies only 1.3 meV per Mn above the one that is given, and has a gap in r²SCAN+rVV10 that is about 0.3 eV narrower."]}, "run_times": {"this_property": ["HSE06 single point with band energies (44 atoms, 4 k-points, bands at 7 k-points, spin-polarised): 3.5 min on 32 vCPUs (Intel Xeon)."]}}